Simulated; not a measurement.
{"defect": "a dangling bond on Si, backed by two C and one N", "passivant": "P in place of the Si", "place": "0.7 Å into the 4H-SiC from interface 1, 4H-SiC(11-20) under nitrided SiO₂", "stack": "nitrided SiO₂ on 4H-SiC(11-20)", "series": ["one dangling bond's passivants (at H162, a dangling bond on Si, backed by two C and one N) in a stack of nitrided SiO₂ on 4H-SiC(11-20), by the passivant", "P in place of the Si on the dangling bonds in a stack of nitrided SiO₂ on 4H-SiC(11-20)"], "model": "The clean cell has 251 atoms and is 10.7 × 10.1 Å in the plane. It repeats 15 Å of 4H-SiC and 12 Å of amorphous SiO₂, with no vacuum. In the plane the 4H-SiC has r²SCAN's lattice constant (a = 3.078 Å). The film is one small, fully bonded network of about 2.3 g/cm³, which stands in for the glass. Each face has seven Si–O and one C–Si bonds to the film, with six threefold N atoms in place of C. The cell is one of 48 networks that were annealed by switching bonds under a model of springs, with four H atoms on chosen sorts of site. The learned potential PET-MAD relaxed the lowest, and r²SCAN chose among eight for a low energy, a clean gap, a small field in the channel and a usual density. The cell was aged until 47 anneals and pushes with PET-MAD proposed nothing that r²SCAN put 0.01 eV lower. r²SCAN then relaxed its atoms and its period. A real interface has many local structures, and this is only one.", "method": "Plane-wave PAW DFT in our DFT code, with waves that fade out about a cutoff of 510 eV and end at 561, the one k-point (¼, ¼, ¼) and 0.01 eV of Gaussian smearing. The meta-GGA r²SCAN and the screened hybrid HSE06 each relaxed all the atoms, at a fixed lattice. The learned potential PET-MAD, which knows no charge, relaxed 11 starts of the bare defect and 16 with the passivant, and proposed their forms. Rough neutral single points, and then the relaxed states' orbitals, suggested which charges could be stable with the Fermi level between about -1.6 and 4.7 eV on HSE06's scale below. No charge past ±4 was tried, nor past ±2 in a cell that differs from the clean one only by an O atom or an added H. r²SCAN relaxed the likeliest forms, and any that were built by rule, with the charge +1, 0 or −1 when bare and +2, +1, 0, −1 or −2 with the passivant. HSE06 relaxed the lowest of them, and further starts. Each charge's lowest state was then solved again with a free spin and a search for lower electronic states. A charge counts only if it stays at the defect, and its periodic images are removed by this study's own solution of Komsa and Pasquarello's model for layered dielectrics. The single points are only of the charges that HSE06 holds. So small a cell can't show a shallow level. A layer's band edges are calculated apart, in the same functional on a k-mesh, and lined up by the potential at its inner atoms. They are the bulk material's, and lack a thin layer's confinement, though a monolayer's are those of the lone sheet. A crystal's have r²SCAN's shift from spin–orbit coupling, which nothing else has, and a glass's lie in the tails of its bands. No energy has vibrations or temperature.", "known_errors": "Against 10 measured activation energies of H₂'s reaction with dangling bonds and of the H's loss, with zero-point terms, HSE06 was 0.35 eV off on average (16% of their size). That missed our marks, but beat predicting no change between like cases. The others' mean misses were: HISS 0.36 eV (17%), r²SCAN 0.39 eV (18%). At the Si and Ge of a channel, its barriers counted from H₂ in the gas were on average 0.33 eV too low (21%), and its energies to free an H atom 0.48 eV too high (18%). Some of the measured barriers count from H₂ dissolved in the oxide, which could move that first error by 0.1 eV (6%) either way. Those are all in Si, SiGe, SiC or SiO₂, and no other material's, passivant's or step's energy was checked. r²SCAN's anharmonic X–H stretches were on average 2.6% from 12 measured ones, some of them on free surfaces. That failed our check, as it did no better between like cases than predicting no change. Against 10 measured levels of dangling bonds at Si and SiC under SiO₂, HSE06 was 0.58 eV off on average (28% of the gap). That failed our check, as it did no better between like cases than predicting no change. On Si its +1/0 levels were on average 0.31 eV too low (28%), and its 0/−1 levels 0.13 eV too high (12%). On SiC those of a C adatom over a second-layer C, which may not be the measured centre, were 2.01 eV too high (62%). On the hollow site, which was tried afterwards, its +1/0 level was 0.43 eV too low (13%), and its 0/−1 level 0.92 eV too high (28%). Against 46 measured levels of main-group defects in bulk crystals, placed in the middle of such stacks' channels, HSE06 gave a value for 43, and was 0.13 eV off on average (7% of the gap). That missed our marks, but beat predicting no change between like cases. Against 24 measured levels of transition metals placed likewise, HSE06 was 0.18 eV off on average (13% of the gap). That passed our check. Against 9 measured levels in insulators, which are less surely assigned, HSE06 gave a value for 7, and was 0.54 eV off on average (8% of the insulator's calculated gap), mostly too low. That missed our marks, but beat predicting no change between like cases. Against 36 measured valence offsets at insulators, HSE06 was 0.73 eV off on average (36% of their size), mostly too low. That missed our marks, but beat predicting no change between like cases. HSE06's isotropic hyperfine couplings were a median of 22% from 9 measured ones. That missed our marks, but beat predicting no change between like cases. A 4×4 k-mesh moved r²SCAN's formation energies of seven defects by up to 0.03 eV (about 1%) in a stack on Si that is 12 Å wide, and a Si vacancy's by 0.18 eV (about 5%) in one of 11 Å. The search for forms had one round unless the method says two, and it can miss a lower one, above all in a glass. After one round, a harder search put some charge over 0.1 eV lower in r²SCAN in 18 of 70 random defects, by 0.55 eV on average (19% of those formation energies) and up to 1.3. After two, a third round did so in 8 of 50 others, by 0.47 eV on average (23% of those formation energies) and up to 1.0. A state with fewer than two unpaired electrons had our DFT code's light search for lower electronic states, and its standard one lowered none of 180 such states. In 139 defects, VASP's r²SCAN levels on the same structures differed by 0.02 eV on average (0.8% of the first layer's HSE06 gap). In 73 cases drawn at random, a wider search from another seed found a passivated form over 0.1 eV lower in r²SCAN for 21, by up to 3.44 eV (74% of its binding energy). In 69 cases, VASP's r²SCAN binding energy on the same structures differed by 0.03 eV on average (0.5%).", "notes": ["With the passivant: At a level outside the gap of 4H-SiC, one of the two charges would in time give its carrier to those bands. It stays at the defect here, since this thin cell's gap is wider or its own atoms hold it."], "conventions": "Edges, levels and orbitals count from each functional's own valence edge of 4H-SiC, where that layer comes nearest to the bare defect. A built-in field makes that edge vary with depth, which moves any energy that changes the charge. A binding energy is what it takes to remove the passivant, and a reaction energy is negative where passivation gives energy off. A solid element has its r²SCAN structure, a dense k-mesh, and no spin unless it's Cr, Mn, Fe, Co or Ni. An energy at an edge or at mid-gap has the Fermi level there in 4H-SiC, and each defect in its lowest held charge. Atoms keep their numbers in the clean stack, added ones follow those, and z runs across the layers. Each near atom is at its periodic image nearest the defect, so a bond may cross the cell's edge. An IAO charge is an atom's charge in our DFT code's intrinsic atomic orbitals.", "band_edges_eV": {"HSE06": {"4H-SiC": {"valence": 0.0, "conduction": 3.13}, "amorphous SiO₂": {"valence": -2.53, "conduction": 4.94}}, "HISS": {"4H-SiC": {"valence": 0.0, "conduction": 3.67}, "amorphous SiO₂": {"valence": -2.92, "conduction": 5.62}}, "TASK": {"4H-SiC": {"valence": 0.0, "conduction": 2.96}, "amorphous SiO₂": {"valence": -2.37, "conduction": 6.13}}, "r²SCAN": {"4H-SiC": {"valence": 0.0, "conduction": 2.6}, "amorphous SiO₂": {"valence": -2.12, "conduction": 4.24}}, "G₀W₀ from HSE06, in the bulk crystal, on HSE06's scale, with no like correction to the defect's levels": {"known_error": "G₀W₀'s edges aren't shown to be better than the hybrids'. It has no vertex terms or vibrations, its gap of Si is 1.41 eV, or 26% over the 1.12 measured at room temperature, and a start from r²SCAN made seven crystals' gaps 6 to 15% narrower.", "4H-SiC": {"valence": -0.68, "conduction": 3.01}}}, "reaction_energy_at_mid-gap_eV": {"exchanging atoms with black P and Si": {"HSE06": -0.05, "HISS": 0.02, "r²SCAN": 0.08}}, "effect on the gap of 4H-SiC": {"bare, it has a deep level in the gap; with the passivant, it has a deep level in the gap": ["HSE06", "HISS", "TASK", "r²SCAN"]}, "lowest_held_charges_as_the_Fermi_level_rises_through_that_gap": {"bare": {"HSE06": ["+1", "0", "−1"], "HISS": ["+1", "0", "−1"], "TASK": ["+1", "0", "−1"], "r²SCAN": ["+1", "0", "−1"]}, "passivated": {"HSE06": ["+1", "0"], "HISS": ["+1", "0"], "TASK": ["+1", "0"], "r²SCAN": ["+1", "0"]}}, "charge_transition_levels_eV": {"bare": {"+1/0": {"HSE06": 1.39, "HISS": 1.64, "TASK": 1.03, "r²SCAN": 0.91}, "0/−1": {"HSE06": 2.76, "HISS": 3.22, "TASK": 2.59, "r²SCAN": 2.37}}, "passivated": {"+2/+1": {"HSE06": -0.29, "HISS": -0.18, "TASK": -0.55, "r²SCAN": -0.54}, "+1/0": {"HSE06": 0.58, "HISS": 0.89, "TASK": 0.27, "r²SCAN": 0.24}, "0/−1, which are never the lowest together in HSE06": {"HSE06": 4.18, "HISS": 4.63, "TASK": 3.89, "r²SCAN": 3.6}, "0/−2": {"HSE06": 3.94, "HISS": 4.38, "TASK": 3.61, "r²SCAN": 3.43}, "−1/−2, which are never the lowest together in HSE06": {"HSE06": 3.7, "HISS": 4.13, "TASK": 3.33, "r²SCAN": 3.25}}}, "agreement_of_the_functionals": {"all_give_the_reaction_with_the_elements_one_sign": false}, "bare_at_mid-gap_in_HSE06": [{"charge": "0", "net_spin_moment_mu_B": 1, "atoms": [{"atom": "Si157", "bonds_angstrom": {"N148": 1.772, "C144": 1.898, "C158": 1.91}, "bond_angles_degrees": [102.7, 110.5, 115.6], "iao_charge": 0.87, "iao_charge_in_the_clean_stack": 1.03}], "largest_move_of_a_host_atom_angstrom": {"within 5 Å": 0.01, "beyond": 0.01}, "hirshfeld_spins": {"Si157": 0.61}, "hyperfine_couplings_MHz": [{"atom": "Si157", "isotope": "Si-29", "isotropic": -701.7, "principal_values": [-840.3, -632.7, -632.1]}, {"atom": "C158", "isotope": "C-13", "isotropic": 38.6, "principal_values": [33.1, 33.5, 49.3]}, {"atom": "C144", "isotope": "C-13", "isotropic": 34.0, "principal_values": [28.1, 28.3, 45.7]}, {"atom": "Si139", "isotope": "Si-29", "isotropic": -28.0, "principal_values": [-33.5, -25.5, -25.0]}], "localised_orbitals": [{"eV": 0.8, "spin": "up", "filling": 1.0, "share_on_the_near_atoms": 0.87, "largest_shares": {"Si157": 0.52, "C144": 0.08}}, {"eV": 3.34, "spin": "down", "filling": 0.0, "share_on_the_near_atoms": 0.81, "largest_shares": {"Si157": 0.48}}], "included_correction_for_periodic_images_eV": 0.0}], "passivated_in_HSE06": [{"charge": "+2", "net_spin_moment_mu_B": 0, "atoms": [{"atom": "P252", "bonds_angstrom": {"N148": 1.614, "C144": 1.711, "C158": 1.741}, "bond_angles_degrees": [111.5, 120.9, 121.9], "iao_charge": 1.41}], "new_bonds_angstrom": {"C144–P252": 1.71, "N148–P252": 1.61, "C158–P252": 1.74}, "largest_move_of_a_host_atom_angstrom": {"within 5 Å": 0.11, "beyond": 0.06}, "localised_orbitals": [{"eV": 0.46, "spin": "both", "filling": 0.0, "share_on_the_near_atoms": 0.84, "largest_shares": {"P252": 0.39, "C144": 0.1, "N148": 0.09, "C158": 0.08}}], "included_correction_for_periodic_images_eV": 0.25}, {"charge": "+1", "net_spin_moment_mu_B": 1, "atoms": [{"atom": "P252", "bonds_angstrom": {"N148": 1.677, "C144": 1.797, "C158": 1.822}, "bond_angles_degrees": [105.5, 113.5, 116.7], "iao_charge": 1.11}], "new_bonds_angstrom": {"C144–P252": 1.8, "N148–P252": 1.68, "C158–P252": 1.82}, "largest_move_of_a_host_atom_angstrom": {"within 5 Å": 0.08, "beyond": 0.03}, "hirshfeld_spins": {"P252": 0.52, "N148": 0.09, "C144": 0.09}, "hyperfine_couplings_MHz": [{"atom": "P252", "isotope": "P-31", "isotropic": 1152.8, "principal_values": [948.3, 952.2, 1558.0]}, {"atom": "C144", "isotope": "C-13", "isotropic": 26.7, "principal_values": [15.9, 16.3, 48.0]}, {"atom": "C158", "isotope": "C-13", "isotropic": 24.6, "principal_values": [16.0, 16.4, 41.5]}, {"atom": "Si139", "isotope": "Si-29", "isotropic": -24.8, "principal_values": [-34.8, -20.1, -19.6]}], "localised_orbitals": [{"eV": 1.18, "spin": "down", "filling": 0.0, "share_on_the_near_atoms": 0.88, "largest_shares": {"P252": 0.48, "C144": 0.09, "N148": 0.09, "C158": 0.08}}], "included_correction_for_periodic_images_eV": 0.06}, {"charge": "0", "net_spin_moment_mu_B": 0, "atoms": [{"atom": "P252", "bonds_angstrom": {"N148": 1.769, "C144": 1.896, "C158": 1.917}, "bond_angles_degrees": [98.3, 105.0, 109.5], "iao_charge": 0.69}], "new_bonds_angstrom": {"C144–P252": 1.9, "N148–P252": 1.77, "C158–P252": 1.92}, "largest_move_of_a_host_atom_angstrom": {"within 5 Å": 0.06, "beyond": 0.02}, "localised_orbitals": [{"eV": 0.14, "spin": "both", "filling": 1.0, "share_on_the_near_atoms": 0.78, "largest_shares": {"P252": 0.4, "N148": 0.1, "C144": 0.1, "C158": 0.08}}], "included_correction_for_periodic_images_eV": 0.0, "near_atoms_angstrom": {"P252": [0.0, 0.0, 0.0], "N148": [1.6, -0.68, -0.35], "C144": [-0.88, -0.56, -1.58], "C158": [0.08, 1.91, -0.12], "Si147": [1.65, -2.44, -0.06], "Si129": [2.61, 0.03, -1.64], "Si143": [-0.85, -2.48, -1.62], "Si137": [-2.68, 0.07, -1.65], "Si151": [-1.68, 2.66, -0.18], "Si125": [-0.01, 0.05, -3.17], "Si139": [0.92, 2.57, -1.69], "Si174": [1.05, 2.76, 1.26], "N160": [0.08, -3.22, -0.29], "O243": [-2.45, 2.23, 1.17], "O194": [0.62, 2.34, 2.76], "C138": [-2.66, 1.95, -1.62], "C130": [2.67, 1.93, -1.67]}}, {"charge": "−1", "net_spin_moment_mu_B": 1, "atoms": [{"atom": "P252", "bonds_angstrom": {"C158": 1.887, "C144": 1.891}, "bond_angles_degrees": [108.5], "iao_charge": 0.36}], "new_bonds_angstrom": {"C144–P252": 1.89, "C158–P252": 1.89}, "largest_move_of_a_host_atom_angstrom": {"within 5 Å": 0.15, "beyond": 0.07}, "hirshfeld_spins": {"P252": 0.45, "N148": 0.13}, "hyperfine_couplings_MHz": [{"atom": "P252", "isotope": "P-31", "isotropic": 319.8, "principal_values": [100.8, 117.7, 740.9]}, {"atom": "N148", "isotope": "N-14", "isotropic": 68.4, "principal_values": [62.3, 62.7, 80.2]}, {"atom": "Si151", "isotope": "Si-29", "isotropic": -27.9, "principal_values": [-31.9, -26.2, -25.6]}, {"atom": "Si137", "isotope": "Si-29", "isotropic": -10.5, "principal_values": [-14.3, -9.1, -8.3]}], "localised_orbitals": [{"eV": 0.35, "spin": "up", "filling": 1.0, "share_on_the_near_atoms": 0.69, "largest_shares": {"P252": 0.26, "N148": 0.16, "C144": 0.08, "C158": 0.06}}, {"eV": 0.55, "spin": "down", "filling": 1.0, "share_on_the_near_atoms": 0.76, "largest_shares": {"P252": 0.34, "N148": 0.16, "C144": 0.07, "C158": 0.07}}, {"eV": 2.85, "spin": "up", "filling": 1.0, "share_on_the_near_atoms": 0.85, "largest_shares": {"P252": 0.42, "N148": 0.15}}], "included_correction_for_periodic_images_eV": 0.09}, {"charge": "−2", "net_spin_moment_mu_B": 0, "atoms": [{"atom": "P252", "bonds_angstrom": {"C158": 1.908, "C144": 1.912}, "bond_angles_degrees": [109.0], "iao_charge": 0.08}], "new_bonds_angstrom": {"C144–P252": 1.91, "C158–P252": 1.91}, "largest_move_of_a_host_atom_angstrom": {"within 5 Å": 0.3, "beyond": 0.14}, "localised_orbitals": [{"eV": 0.98, "spin": "both", "filling": 1.0, "share_on_the_near_atoms": 0.67, "largest_shares": {"N148": 0.31, "P252": 0.17, "C134": 0.06, "C144": 0.05}}, {"eV": 1.1, "spin": "both", "filling": 1.0, "share_on_the_near_atoms": 0.69, "largest_shares": {"N148": 0.37, "C144": 0.09, "P252": 0.08, "C136": 0.06}}, {"eV": 3.1, "spin": "both", "filling": 1.0, "share_on_the_near_atoms": 0.83, "largest_shares": {"P252": 0.42, "N148": 0.08, "Si137": 0.07}}], "included_correction_for_periodic_images_eV": 0.33}], "higher_forms_with_the_passivant": {"charge −2": {"r²SCAN": [{"eV_higher": 0.27, "net_spin_moment_mu_B": 0, "new_bonds_angstrom": {"N148–P252": 1.85, "C158–P252": 1.94}}]}}, "run_times": ["r²SCAN relaxation in our DFT code, 5 runs (250 to 251 atoms): 35 to 117 s each on 16 vCPUs (AMD EPYC, Intel Xeon).", "search of the defect's forms with the learned potential PET-MAD, 2 runs (250 atoms): 296 to 358 s each on 16 vCPUs (AMD EPYC).", "r²SCAN single point with a search for lower states in our DFT code, 4 runs (250 to 251 atoms): 76 to 126 s each on 16 vCPUs (AMD EPYC, Intel Xeon).", "r²SCAN rough single points on the proposed forms in our DFT code, 3 runs (250 atoms): 59 to 113 s each on 16 vCPUs (Intel Xeon).", "HSE06 relaxation in our DFT code (251 atoms): 246 s on 16 vCPUs (AMD EPYC).", "HSE06 single point with a search for lower states in our DFT code, 4 runs (250 to 251 atoms): 25 to 31 s each on one H200.", "HSE06 relaxation in our DFT code, 3 runs (250 atoms): 13 to 21 s each on one H200.", "HISS single point with a search for lower states in our DFT code, 4 runs (250 to 251 atoms): 41 to 48 s each on one H200.", "TASK single point with a search for lower states in our DFT code, 4 runs (250 to 251 atoms): 71 to 186 s each on 16 vCPUs (AMD EPYC, Intel Xeon).", "r²SCAN relaxation in our DFT code, 8 runs (250 atoms): 11 to 20 s each on one H100.", "r²SCAN single point with a search for lower states in our DFT code, 5 runs (250 atoms): 12 to 22 s each on one H100.", "HSE06 relaxation in our DFT code, 5 runs (250 atoms): 13 to 20 s each on one H100.", "HSE06 single point with a search for lower states in our DFT code, 5 runs (250 atoms): 28 to 50 s each on one H100.", "HISS single point with a search for lower states in our DFT code, 5 runs (250 atoms): 41 to 81 s each on one H100.", "TASK single point with a search for lower states in our DFT code, 5 runs (250 atoms): 11 to 19 s each on one H100."]}